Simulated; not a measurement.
{"title": "On fluorinated rutile SnO₂(110), with 9.3 F per nm², one Sn atom takes 3 Cl in exchange for the surface's halide", "sort": "ligand exchange", "process": "A model of a step in thermal atomic layer etching. Materials and reagents are varied systematically, so this pair needn't be a known or workable etch.", "surface": "fluorinated rutile SnO₂(110), with 9.3 F per nm². The reacting atom is one of the top Sn atoms, chosen for its bonds to F. It starts with 5 O and 1 F as neighbours, of which 1 F is terminal.", "notation": "Each energy is that of its equation's right side less the left, so it's negative where energy is released. What isn't in square brackets is a gas.", "series": [{"series": "On fluorides and fluorinated surfaces, a metal atom takes 3 Cl in exchange for the surface's halide", "what_changes": "the surface", "here": "fluorinated rutile SnO₂(110), with 9.3 F per nm²"}, {"series": "On fluorinated rutile SnO₂(110), with 9.3 F per nm², one Sn atom takes 3 of an anionic ligand in exchange for the surface's halide", "what_changes": "the ligand", "here": "Cl"}, {"series": "On fluorinated rutile SnO₂(110), with 9.3 F per nm², one Sn atom takes one Cl after another", "what_changes": "their number", "here": 3}], "method": {"slab": "The slab was cut from the bulk crystal, with 4 trilayers, of which the lowest 2 are held. Some of the top layer's O were each exchanged for two F, at places that were sought with the learned potential PET-MAD and ranked in r²SCAN+rVV10. Its back has the same ending, which is held too. For this record DFT relaxed all but the 78 held atoms of the slab's 156 (Sn₄₈O₈₄F₂₄), in a periodic cell of 11.71 by 11.71 Å at 70° (1.29 nm²) that is 35 Å high.", "dft": "Plane-wave PAW DFT in our DFT code, with a cutoff of 570 eV (around which the plane waves fade out), the Γ point alone, Gaussian smearing of 0.02 eV and a dipole correction. Each gas is one molecule in a box, at the same cutoff. Structures were converged on r²SCAN+rVV10's own forces, to 0.03 eV/Å unless a doubt says otherwise, by our optimiser, in which a learned potential only chooses the next point. Each energy is then a single point with a search for lower electronic states, magnetic ones included. The values in HSE06-D3(BJ), rev-vdW-DF2, RPBE and ωB97M-V are such single points on r²SCAN+rVV10's structures, and not those methods' own minima or saddles. RPBE has no dispersion term, so can put a state that dispersion binds, as it does a large adsorbed molecule, far too high.", "search": "Each changed surface was searched with the potential PET-MAD-S 1.6, learned from r²SCAN without spin, with D3(BJ) added, in 480 to 768 relaxations from random starts, short hot dynamics, ligands placed anew and hops of anions. Only forms in which every ligand is whole and bonded to the reacting atom, and no other metal atom has moved by over 1.6 Å, were counted. Those counts include a deeper search, from new starts and with more moves of anions, for the surface with 2 Cl on its Sn atom and 2 F fewer, the surface with 3 Cl on its Sn atom and 3 F fewer and the surface without its Sn atom and 4 F. The vacancy was also searched without the limit on moves, which gained 0.1 eV at most. More starts were then made from these states' forms and their relatives' (with other ligands, or more or fewer, on this slab or a like one), and most were first relaxed and ranked with a second learned potential. Such a start led DFT to the given form of [the surface with 2 Cl on its Sn atom and 2 F fewer] and [the surface with 3 Cl on its Sn atom and 3 F fewer]. This record's counts and times leave out that ranking, and the starts that weren't kept. Molecules' shapes and spins were searched with the learned potential OrbMol-v2. DFT relaxed the lowest one or few of each, and its own lowest is given. A lower form may exist."}, "known_errors": ["This sort missed our check against the temperatures at which chlorosilanes and TiCl₄ begin to etch fluoride powders, which tests only an order. Over 17 cases, the energy of an atom's whole removal from one flat face in r²SCAN+rVV10 put 28 of 38 like pairs (74%) in the measured order, where the mark was 75% and chance gives 50%. Those cases rest on seven slabs, and no other ligand or sort of surface was tested.", "A search with twice the effort and another seed led DFT to a form of one of the changed surfaces over 0.1 eV lower in 11 of 46 repeated cases (by up to 1.33 eV). Those repeats were made without any deeper search. On halides, slabs with 1.5 to 2.1 times the atoms changed 12 cases' energies by 0.076 eV on average (2.1% of their mean size), and by at most 0.22. VASP, on the same structures and where it found the same total moments, changed 26 cases' energies by 0.035 eV on average (1.3% of their mean size), and by at most 0.18. A finer k-mesh changed 24 cases' energies by 0.007 eV on average (0.2% of their mean size), and by at most 0.08.", "With two or more ligands on the atom, one search alone can miss a far lower form. ", "Molecules and crystals passed our check of the changes between like cases, against measured or tabulated enthalpies, which include the vibrations that these energies lack. r²SCAN+rVV10's mean errors, with their shares of the enthalpies' mean size, were 0.17 eV (5%) for 19 sublimations of halides, 0.10 eV (9%) for 13 gaseous dimers and adducts, 0.31 eV (33%) for 9 gas reactions that each exchange two to four F for Cl (half of it from InF₃ alone) and 0.33 eV (35%) for 4 reactions that form gaseous acetylacetonates. In the first two groups its values mostly lie above the enthalpies. On r²SCAN+rVV10's structures the four shares were 4, 8, 50 and 52% in HSE06-D3(BJ); 11, 10, 39 and 46% in rev-vdW-DF2; 43, 42, 41 and 53% in RPBE; 4, 5, 35 and 24% in ωB97M-V.", "Energies are electronic ones, extrapolated to no smearing, with no zero-point, thermal or entropy terms and no spin–orbit coupling. They hold for this slab and coverage, and the slab's size wasn't varied for this case.", "These are differences between minima. No barrier was calculated, nor any decomposition of the ligands, and each gas is the one written molecule, though some would condense or form larger ones."], "doubts": ["Binding on this face changes with the number of layers. On the bare slab, split water is bound about 0.1 eV (6%) more weakly than with five or six."], "values": [{"quantity": "energy to take up the last ligand from its acid", "definition": "[the surface with 2 Cl on its Sn atom and 2 F fewer] + HCl → [the surface with 3 Cl on its Sn atom and 3 F fewer] + HF", "eV": {"r²SCAN+rVV10": -0.1, "HSE06-D3(BJ)": -0.28, "rev-vdW-DF2": -0.17, "RPBE": -0.05, "ωB97M-V": -0.14}, "agreement": "The 4 methods with dispersion agree on the sign, and span 0.18 eV. RPBE, without dispersion, has the same sign as r²SCAN+rVV10."}, {"quantity": "energy for the atom to leave with its ligands", "definition": "[the surface with 3 Cl on its Sn atom and 3 F fewer] → [the surface without its Sn atom and 4 F] + SnFCl₃", "eV": {"r²SCAN+rVV10": 2.75, "HSE06-D3(BJ)": 2.78, "rev-vdW-DF2": 2.13, "RPBE": 0.57, "ωB97M-V": 2.78}, "agreement": "The 4 methods with dispersion agree on the sign, and span 0.65 eV, or 24% of r²SCAN+rVV10's value. RPBE, without dispersion, has the same sign as r²SCAN+rVV10."}, {"quantity": "energy for the atom to leave as its plain halide", "definition": "[the starting surface] → [the surface without its Sn atom and 4 F] + SnF₄", "eV": {"r²SCAN+rVV10": 5.96, "HSE06-D3(BJ)": 5.73, "rev-vdW-DF2": 4.69, "RPBE": 2.67, "ωB97M-V": 5.98}, "agreement": "The 4 methods with dispersion agree on the sign, and span 1.29 eV, or 22% of r²SCAN+rVV10's value. RPBE, without dispersion, has the same sign as r²SCAN+rVV10."}, {"quantity": "energy of the whole removal from this site", "definition": "[the starting surface] + 3 HCl → [the surface without its Sn atom and 4 F] + SnFCl₃ + 3 HF", "eV": {"r²SCAN+rVV10": 4.82, "HSE06-D3(BJ)": 4.33, "rev-vdW-DF2": 3.55, "RPBE": 1.6, "ωB97M-V": 4.76}, "agreement": "The 4 methods with dispersion agree on the sign, and span 1.27 eV, or 26% of r²SCAN+rVV10's value. RPBE, without dispersion, has the same sign as r²SCAN+rVV10."}, {"quantity": "energy to take up the last ligand from another reagent", "definition": "[the surface with 2 Cl on its Sn atom and 2 F fewer] + SiCl₄ → [the surface with 3 Cl on its Sn atom and 3 F fewer] + SiFCl₃", "eV": {"r²SCAN+rVV10": -0.65, "HSE06-D3(BJ)": -0.71, "rev-vdW-DF2": -0.65, "RPBE": -0.51, "ωB97M-V": -0.66}, "agreement": "The 4 methods with dispersion agree on the sign, and span 0.06 eV, or 9% of r²SCAN+rVV10's value. RPBE, without dispersion, has the same sign as r²SCAN+rVV10."}, {"quantity": "energy of the whole removal from this site by that reagent", "definition": "[the starting surface] + 3 SiCl₄ → [the surface without its Sn atom and 4 F] + SnFCl₃ + 3 SiFCl₃", "eV": {"r²SCAN+rVV10": 3.19, "HSE06-D3(BJ)": 3.03, "rev-vdW-DF2": 2.11, "RPBE": 0.22, "ωB97M-V": 3.2}, "agreement": "The 4 methods with dispersion agree on the sign, and span 1.09 eV, or 34% of r²SCAN+rVV10's value. RPBE, without dispersion, has the same sign as r²SCAN+rVV10."}], "notes": ["In the search for the surface with 2 Cl on its Sn atom and 2 F fewer, the learned potential met a form 2.49 eV below the given one, in which a ligand was no longer bonded to the reacting atom, and which DFT didn't calculate. That form was passed over, so the state may be metastable.", "With 2 Cl, 1 of the surface's own O has changed site. That state's energy includes this, on which the methods can differ much.", "With 2 Cl, the Sn atom has moved 2.6 Å from its site, and is already partly removed.", "In the search for the surface with 3 Cl on its Sn atom and 3 F fewer, the learned potential met a form 2.29 eV below the given one, in which a ligand was no longer bonded to the reacting atom, and which DFT didn't calculate (DFT met a form 1.49 eV lower in which a ligand was no longer bonded to the reacting atom). That form was passed over, so the state may be metastable.", "With 3 Cl, 1 of the surface's own O has changed site. That state's energy includes this, on which the methods can differ much.", "With 3 Cl, the Sn atom has moved 2.7 Å from its site, and is already partly removed."], "states": {"about": "All of these are r²SCAN+rVV10's, unless a key names another method. An atom's number is its place in the cell, and a bonded neighbour is any atom within about 1.3 times the sum of the covalent radii. A slab's gap and edges are those of the whole thin slab at its k-points, surface states and underside included, so they aren't the material's own. Where a molecule has no bound empty level, its LUMO is a state of its box. The dipole is the whole cell's, and is positive where its positive end is on top. Numbers differ from state to state. Positions are those of the reacting atom, its ligands and their bonded neighbours, or of the atoms around a vacancy, with the vacuum along +z.", "each": [{"state": "the starting surface", "formula": "Sn₄₈O₈₄F₂₄", "bonded_neighbours_Å": {"Sn139": "F151 1.90, O109 2.09, O123 2.09, O131 2.09, O127 2.09, O121 2.09"}, "bonds_that_tie_it_to_the_surface_Å": {"Sn139": [2.09, 2.09, 2.09, 2.09, 2.09]}, "bader_charges_e": {"Sn139": 2.65}, "gap_eV": {"r²SCAN+rVV10": 2.17, "HSE06-D3(BJ)": 3.29}, "band_edges_from_the_vacuum_eV": {"r²SCAN+rVV10": {"highest_filled": -9.93, "lowest_empty": -7.76}, "HSE06-D3(BJ)": {"highest_filled": -10.93, "lowest_empty": -7.64}}, "dipole_e_Å": -0.01, "positions_Å": "O109 7.16 0.92 16.07; O121 9.24 0.74 18.04; O123 6.62 -1.09 18.04; O127 5.08 1.10 18.04; O131 7.70 2.94 18.04; Sn139 7.16 0.92 18.15; F151 7.16 0.92 20.05"}, {"state": "the surface with 2 Cl on its Sn atom and 2 F fewer", "formula": "Sn₄₈O₈₄Cl₂F₂₂", "other_starts_relaxed_by_dft_lie_higher_by_eV": [0.11, 0.38, 2.06], "bonded_neighbours_Å": {"Sn139": "O127 2.05, O123 2.09, Cl155 2.27, Cl156 2.29, F151 2.28"}, "bonds_that_tie_it_to_the_surface_Å": {"Sn139": [2.05, 2.09, 2.28]}, "ligands'_bonds_to_metal_atoms_Å": ["Cl: Cl155–Sn139 2.27", "Cl: Cl156–Sn139 2.29"], "rise_from_its_starting_place_Å": 1.99, "bader_charges_e": {"Sn139": 2.32, "Cl155": -0.46, "Cl156": -0.48, "sum over the ligands": -0.95}, "gap_eV": {"r²SCAN+rVV10": 1.77, "HSE06-D3(BJ)": 2.83}, "dipole_e_Å": 0.79}, {"state": "the surface with 3 Cl on its Sn atom and 3 F fewer", "formula": "Sn₄₈O₈₄Cl₃F₂₁", "other_starts_relaxed_by_dft_lie_higher_by_eV": [0.17, 1.69], "bonded_neighbours_Å": {"Sn139": "O127 2.06, O123 2.07, Cl154 2.28, Cl156 2.30, Cl155 2.70"}, "bonds_that_tie_it_to_the_surface_Å": {"Sn139": [2.06, 2.07]}, "ligands'_bonds_to_metal_atoms_Å": ["Cl: Cl154–Sn139 2.28", "Cl: Cl155–Sn139 2.70, Cl155–Sn140 2.44", "Cl: Cl156–Sn139 2.30"], "rise_from_its_starting_place_Å": 2.09, "bader_charges_e": {"Sn139": 2.26, "Cl154": -0.47, "Cl155": -0.54, "Cl156": -0.49, "sum over the ligands": -1.5}, "gap_eV": {"r²SCAN+rVV10": 1.78, "HSE06-D3(BJ)": 2.83}, "band_edges_from_the_vacuum_eV": {"r²SCAN+rVV10": {"highest_filled": -8.37, "lowest_empty": -6.59}, "HSE06-D3(BJ)": {"highest_filled": -9.26, "lowest_empty": -6.43}}, "dipole_e_Å": 0.85, "positions_Å": "O123 5.26 3.49 19.34; O127 4.95 1.08 18.41; Sn139 5.69 1.68 20.24; Sn140 4.52 -0.90 18.13; Cl154 7.79 1.30 21.05; Cl155 4.97 -0.91 20.53; Cl156 4.29 2.13 22.01"}, {"state": "HCl", "formula": "HCl", "bonded_neighbours_Å": {"H1": "Cl2 1.28"}, "bader_charges_e": {"H1": 0.29, "Cl2": -0.29}}, {"state": "HF", "formula": "HF", "bonded_neighbours_Å": {"H1": "F2 0.92"}, "bader_charges_e": {"H1": 0.72, "F2": -0.72}}, {"state": "the surface without its Sn atom and 4 F", "formula": "Sn₄₇O₈₄F₂₀", "other_starts_relaxed_by_dft_lie_higher_by_eV": [0.21, 0.46], "bonded_neighbours_Å": {"O109": "Sn85 1.97, Sn90 1.98", "O121": "Sn135 1.94, Sn143 1.95", "O131": "Sn136 1.94, Sn143 1.95", "O123": "Sn139 1.95, Sn133 1.95", "O127": "Sn139 1.95, Sn134 1.95", "Sn139": "O123 1.95, O127 1.95, O110 2.01, O126 2.16, O129 2.16", "Sn143": "O131 1.95, O121 1.95, O111 2.01, O122 2.11, O132 2.11", "Sn133": "O123 1.95, O128 2.04, O117 2.05, O115 2.06, F144 2.09, F149 2.15"}, "gap_eV": {"r²SCAN+rVV10": 1.68, "HSE06-D3(BJ)": 2.74}, "dipole_e_Å": 1.01, "positions_Å": "O109 7.17 0.92 16.01; O121 9.44 0.78 18.42; O123 6.51 -1.29 18.44; O127 4.86 1.07 18.44; O131 7.81 3.11 18.42; Sn133 7.75 -2.73 18.02; Sn139 4.66 -0.83 18.03; Sn143 9.67 2.67 18.02"}, {"state": "SnFCl₃", "formula": "SnCl₃F", "bonded_neighbours_Å": {"Sn1": "F2 1.90, Cl4 2.29, Cl3 2.29, Cl5 2.29"}, "bader_charges_e": {"Sn1": 2.24, "F2": -0.69, "Cl3": -0.51, "Cl4": -0.51, "Cl5": -0.51}, "homo_lumo_gap_eV": {"r²SCAN+rVV10": 4.89, "HSE06-D3(BJ)": 5.87}, "positions_Å": "Sn1 7.63 7.40 7.56; F2 6.32 6.65 6.42; Cl3 7.20 9.64 7.71; Cl4 7.43 6.36 9.59; Cl5 9.67 6.98 6.61"}, {"state": "SnF₄", "formula": "SnF₄", "bonded_neighbours_Å": {"Sn1": "F5 1.88, F4 1.88, F2 1.88, F3 1.88"}, "bader_charges_e": {"Sn1": 2.72, "F5": -0.68}}, {"state": "SiCl₄", "formula": "SiCl₄", "bonded_neighbours_Å": {"Si1": "Cl3 2.02, Cl2 2.02, Cl5 2.02, Cl4 2.02"}, "bader_charges_e": {"Si1": 3.03, "Cl5": -0.76}}, {"state": "SiFCl₃", "formula": "SiCl₃F", "bonded_neighbours_Å": {"Si1": "F2 1.57, Cl3 2.01, Cl4 2.01, Cl5 2.01"}, "bader_charges_e": {"Si1": 3.14, "F2": -0.86, "Cl5": -0.76}}]}, "run_times": ["r²SCAN+rVV10 relaxation in our DFT code, with the learned potential PET-MAD choosing the steps, 14 runs (151 to 156 atoms): 72 to 570 s each on 16 vCPUs (AMD EPYC, AMD EPYC 9755, Intel Xeon).", "r²SCAN+rVV10 single point in our DFT code, with a search for lower electronic states, 14 runs (151 to 156 atoms): 98 to 440 s each on 16 vCPUs (AMD EPYC, AMD EPYC 9755, Intel Xeon).", "search for low forms with the learned potential PET-MAD and D3(BJ), 9 runs (151 to 156 atoms): 1,045 to 5,797 s each on 16 vCPUs (AMD EPYC, Intel Xeon).", "search for low forms with the learned potential PET-MAD and D3(BJ) (156 atoms): 2,001 s on 32 vCPUs (Intel Xeon).", "rev-vdW-DF2 single point in our DFT code, with a search for lower electronic states, 5 runs (151 to 156 atoms): 67 to 197 s each on 16 vCPUs (AMD EPYC, AMD EPYC 9755, Intel Xeon).", "RPBE single point in our DFT code, with a search for lower electronic states, 5 runs (151 to 156 atoms): 55 to 121 s each on 16 vCPUs (AMD EPYC, AMD EPYC 9755, Intel Xeon).", "HSE06-D3(BJ) single point in our DFT code, with a search for lower electronic states (156 atoms): 15 s on one H200.", "ωB97M-V single point in our DFT code, with a search for lower electronic states (156 atoms): 35 s on one H200.", "HSE06-D3(BJ) single point in our DFT code, with a search for lower electronic states, 2 runs (156 atoms): 18 to 19 s each on one H100.", "ωB97M-V single point in our DFT code, with a search for lower electronic states, 2 runs (156 atoms): 36 s each on one H100.", "search for a molecule's low forms with the learned potential OrbMol-v2, 6 runs (2 to 5 atoms): 9 to 18 s each on 8 vCPUs (AMD EPYC).", "r²SCAN+rVV10 relaxation of a molecule in our DFT code, with the learned potential OrbMol-v2 choosing the steps, 6 runs (2 to 5 atoms): 12 to 17 s each on 16 vCPUs (AMD EPYC).", "r²SCAN+rVV10 single point of a molecule in our DFT code, with a search for lower electronic states, 6 runs (2 to 5 atoms): 31 to 41 s each on 8 vCPUs (AMD EPYC).", "rev-vdW-DF2 single point of a molecule in our DFT code, with a search for lower electronic states, 6 runs (2 to 5 atoms): 18 to 26 s each on 8 vCPUs (AMD EPYC).", "RPBE single point of a molecule in our DFT code, with a search for lower electronic states, 6 runs (2 to 5 atoms): 9 to 12 s each on 8 vCPUs (AMD EPYC).", "HSE06-D3(BJ) single point of a molecule in our DFT code, with a search for lower electronic states, 4 runs (2 to 5 atoms): 17 to 28 s each on 8 vCPUs (AMD EPYC).", "ωB97M-V single point of a molecule in our DFT code, with a search for lower electronic states, 4 runs (2 to 5 atoms): 60 to 99 s each on 8 vCPUs (AMD EPYC).", "HSE06-D3(BJ) single point in our DFT code, with a search for lower electronic states, 2 runs (151 atoms): 732 to 964 s each on 16 vCPUs (AMD EPYC, Intel Xeon).", "ωB97M-V single point in our DFT code, with a search for lower electronic states, 2 runs (151 atoms): 1,204 to 1,850 s each on 16 vCPUs (AMD EPYC, Intel Xeon).", "HSE06-D3(BJ) single point of a molecule in our DFT code, with a search for lower electronic states, 2 runs (5 atoms): 8 to 10 s each on one H200.", "ωB97M-V single point of a molecule in our DFT code, with a search for lower electronic states, 2 runs (5 atoms): 13 to 16 s each on one H200."]}